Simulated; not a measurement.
{"formula": "PbVOF5", "space_group": "Pbcm", "property": "electric field gradients and quadrupole couplings", "method": {"name": "r²SCAN", "program": "dft", "known_error": "In our tests on 74 crystals, 83 quadrupole couplings of various elements lay typically 10% from the measured ones, and within 25% four times in five, though small ones can be far off."}, "notes": ["The gradients are for atoms at rest. Vzz is the tensor's principal value of largest size. A coupling is the size of eQVzz/h, for the isotope's tabulated quadrupole moment Q (Stone, IAEA, INDC(NDS)-0833, 2021). A site's number counts its element's sites in the structure's order.", "Spin–orbit coupling is left out, which can move the gradients at and beside Pb. In our tests it moved some heavy elements' by next to nothing, and Bi's in Bi₂Se₃ by over half.", "We haven't compared a gradient at Pb with measurement, so the known error doesn't cover it.", "The remaining notes are on the crystal's structure and ground state.", "In our tests on thirteen oxides of pentavalent V, the gap in r²SCAN was from 13% narrower than the measured one to 30% wider, and more often wider."], "structure": {"cell": {"a": 4.858, "b": 9.795, "c": 9.361}, "sites": [["Pb", "4c", 0.029, 0.25, 0], ["V", "4d", 0.4043, 0.5485, 0.25], ["O", "4d", 0.3486, 0.9459, 0.25], ["F", "4d", 0.0581, 0.6857, 0.25], ["F", "8e", 0.1915, 0.0314, 0.6106], ["F", "8e", 0.479, 0.1695, 0.1128]], "relaxed_in": "r²SCAN", "starting_structure": "a calculated one from the Materials Project"}, "values": {"sites": {"Pb": {"Vzz_1e21_V_per_m2": -20.2, "asymmetry": 0.06}, "V": {"Vzz_1e21_V_per_m2": -6.34, "asymmetry": 0.03, "Vzz_axis": "towards a neighbouring O", "isotope": "51V", "quadrupole_coupling_size_MHz": 7.97, "highest_NQR_line_MHz": 1.71}, "O": {"Vzz_1e21_V_per_m2": -3.53, "asymmetry": 0.03, "isotope": "17O", "quadrupole_coupling_size_MHz": 2.18, "highest_NQR_line_MHz": 0.655}, "F1": {"Vzz_1e21_V_per_m2": -5.75, "asymmetry": 0.15}, "F2": {"Vzz_1e21_V_per_m2": 9.35, "asymmetry": 0.47}, "F3": {"Vzz_1e21_V_per_m2": 8.74, "asymmetry": 0.37}}}, "ground_state": {"method": "r²SCAN", "program": "dft", "energy_above_hull_meV_per_atom": 0, "magnetic_order": "none"}, "notes_on_the_results": {"notes": ["Among the atoms of V, Vzz lies along 2 different directions.", "By Löwdin's projections, V's d orbitals hold 3.06 electrons, and dxy + dx²−y² − (dxz + dyz)/2 − dz² is −0.49, with z along the axis of Vzz. These counts move charge from anions to cations, so they compare only between sites with like neighbours, and to about 0.03 electron. A positive imbalance makes Vzz more positive, but uneven p orbitals, which aren't counted, often outweigh it."]}, "run_times": {"this_property": ["r²SCAN single point with electric field gradients (32 atoms, 90 k-points): 12 s on 16 vCPUs (AMD EPYC).", "r²SCAN single point (32 atoms, 90 k-points): 22 s on 16 vCPUs (AMD EPYC).", "Together these used 9.1 vCPU-minutes."]}}